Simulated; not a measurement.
{"formula": "Bi3ScO6", "space_group": "R-3", "property": "point defect", "of": {"defect": "Cl on O's site", "site": ["O", "18f", 0.0533, 0.1965, 0.3928]}, "method": {"name": "HSE06 supercell at one k-point, with the atoms held where r²SCAN left them after a search in PBEsol, and corrected for its size", "program": "VASP 6.6.1, with our DFT code for the band gap and the permittivities, and pydefect 0.10.1 for the correction"}, "notes": ["Charges from +1 to −1 were calculated, in a supercell of 60 atoms whose images lie 10.2 Å apart. There, at one mean-value k-point, away from Γ, VASP relaxed twelve defect structures with PBEsol, and then, with r²SCAN, the best at each charge that the defect held. A relaxation stops, often at its first step in the second functional, once it is predicted to gain under 4 meV more in the first or 8 meV in the second, and that gain is counted. One that runs out of steps may have up to 50 meV left. The size correction (after Kumagai and Oba) uses a static permittivity of 19 to 36 by axis. Of two sites it is on the one that is lowest at a charge of +1, by 0.08 eV in PBEsol. Its other charges were started only there, and on another site its levels may differ.", "Only the nearest neighbours are listed, so longer bonds may be left out.", "In such a compound of Bi, HSE06's gap may be too wide as well as too narrow, and the levels' depths err with it.", "The remaining notes are on the crystal's structure and ground state.", "With spin–orbit coupling a gap in r²SCAN is usually too narrow, so it needn't be nearer the real one than the gap without."], "structure": {"cell": {"a": 10.219, "c": 10.647}, "sites": [["Bi", "18f", 0.0488, 0.2577, 0.2023], ["Sc", "3a", 0, 0, 0], ["Sc", "3b", 0, 0, 0.5], ["O", "18f", 0.0213, 0.1723, 0.8767], ["O", "18f", 0.0533, 0.1965, 0.3928]], "relaxed_in": "r²SCAN", "starting_structure": "a calculated one from the Alexandria database"}, "values": {"host_band_gap_eV": 3.46, "stable_charges": [1, -1], "transition_levels": [{"charges": "+1/-1", "above_valence_band_eV": 2.56, "below_conduction_band_eV": 0.91}]}, "ground_state": {"method": "r²SCAN", "program": "our DFT code", "energy_above_hull_meV_per_atom": 59, "magnetic_order": "none"}, "notes_on_the_results": {"notes": ["VASP then ran HSE06 on four of the defect's structures and on the perfect cell, with the atoms held. Those are the states that were stable in r²SCAN or might become so, and the hybrid hasn't tested any other charge. The valence-band top is the perfect cell's highest level, moved by r²SCAN's step from its k-point to the true top, and the gap of 3.5 eV is HSE06's by our DFT code. These values leave out spin–orbit coupling, which narrows the ground state's gap by 0.24 eV.", "As the Fermi level rises through the gap, the defect's charge goes from +1 to −1. (+1/−1) lies 2.56 eV above the valence-band top and 0.91 eV below the conduction-band bottom. It takes more than one electron at once (negative U), and there the charge 0 lies 0.31 eV higher.", "Counting from the valence-band top, the study from r²SCAN's energies, in the same gap, has (+1/−1) at 2.56 eV.", "At a charge of +1, it has 1 Sc at 2.52 Å, 3 Bi at 2.65 to 2.97 Å and 2 O at 3.02 Å, where O had 3 Bi at 2.13 to 2.84 Å, 1 Sc at 2.13 Å and 2 O at 2.91 to 3.12 Å, and lies 0.5 Å off the site. At a charge of −1, it has 1 Sc at 2.48 Å and 2 Bi at 2.82 to 2.92 Å, where O had 2 Bi at 2.13 to 2.40 Å and 1 Sc at 2.13 Å, and lies 0.4 Å off the site, and one Bi atom has moved 0.9 Å away from the defect's site.", "The remaining notes are on the crystal's structure and ground state.", "Without spin–orbit coupling, a wide gap in r²SCAN of an oxide of Bi is typically within about 10% of the measured edge of absorption."], "on_the_method": {"known_error": "Twenty donors' levels were 0.13 eV from measured ones on average, but the eight deeper than 0.1 eV were 0.3 off and the worst 1.2."}}, "run_times": {"this_property": ["Our DFT code, r²SCAN single point (20 atoms, 54 k-points): 15 s on 4 vCPUs (Intel Xeon 6975P-C).", "Our DFT code, HSE06 single point with band energies (20 atoms, 54 k-points, bands at 1 k-point): 1.8 min on 16 vCPUs (AMD EPYC).", "Our DFT code, r²SCAN single point with band energies (20 atoms, 81 k-points, bands at 4 k-points): 17 s on 4 vCPUs (AMD EPYC).", "Our DFT code, r²SCAN DFPT Γ-point phonons, permittivity and Born charges with their ground state (20 atoms, 54 k-points, further k-points of its own for the field's response): 67 s on 16 vCPUs (AMD EPYC).", "pydefect, finite-size charge corrections, 19 runs: 2 to 4 s each on 4 vCPUs, summing to 53 s.", "Its runs, timed or not, include those on the perfect crystal, and the semilocal search for the defect's structures."]}}